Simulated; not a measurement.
{"material": "amorphous SiO₂/largely crystalline HfO₂ with an oxide layer of 50% Bi and 50% Rb", "family": "dipole layers between amorphous silica and largely crystalline hafnia", "design": {"dopant": "Rb", "codopant": "Bi", "share": 50}, "added_cations_1e14_per_cm2": {"Bi": 3.63, "Rb": 3.63}, "method": "Learned potentials made this structure. NEP89 quenched the two films, and PET-MAD relaxed them, and then, with every mass set to 25 u, melted the middle of the stack at 5000 K, held it at 3200 K for 4.5 ps, cooled it to 1400 K in 9 ps and then to 100 K, and relaxed it. r²SCAN at 500 eV (PAW, Γ point, dipole correction) then relaxed it for up to 12 steps, towards 0.12 eV/Å. Atoms tagged 0 stayed where the potentials put them, and those tagged 2 moved as one body. The undoped stacks' and crystalline oxides' values were calculated beforehand in the DFT code, with the same PAW files. A threshold shift is the vacuum step of a blank, which is the same stack with a layer of HfO₂, less this stack's.", "check_against_measurements": "This method missed its check: for six elements, differences between mean shifts were 0.32 V off, where 0.25 was allowed and predicting no change gives 0.44. That supports a large change's direction, and not its size. The other quantities are unchecked. No measured shift was compared for Bi. No measured shift was compared for Rb.", "limits": "There is no silicon channel, gate metal or fixed charge, and the layer was put at the interface by hand. The potentials have no explicit long-range electrostatics. PET-MAD's energies favour large dipoles more than r²SCAN's do, so it probably exaggerates differences between layers. The slab's free faces can set its gap. The melt's height is fixed by an assumed volume for each oxide, which the added thickness mostly repeats.", "note": "This is one small glass. Its step scatters from glass to glass by 0.6 to 1.2 V, depending on the layer, so only the mean of many is a prediction. A state's shares are as the DFT code divides it among the atoms, and another division would give other shares.", "zero_of_the_shifts": "The blank only adds HfO₂ to HfO₂, which should shift nothing, yet its vacuum step lies 0.26 ± 0.05 V from that of the stack with no layer, for an unknown cause. So the zero of these shifts is unsure by about that much, and those from the blank were mostly more negative than the measured ones.", "threshold_shift_of_all_cells_V": {"mean": -1.422, "standard_error": 0.084, "cells": 125, "mean_from_the_stack_with_no_layer": -1.171}, "r2SCAN": {"vacuum_step_hafnia_less_silica_eV": -0.771, "slab_gap_eV": 3.399, "highest_filled_state_shares": {"O": 0.94, "Si": 0.0, "Hf": 0.06, "Bi": 0.0, "Rb": 0.0}, "lowest_empty_state_shares": {"O": 0.42, "Si": 0.0, "Hf": 0.09, "Bi": 0.47, "Rb": 0.01}, "threshold_shift_V": -0.904, "largest_force_left_eV_per_angstrom": 0.106, "dopants": {"Bi": {"effective_coordination_number": 3.03, "oxygen_bond_angstrom": 2.117, "share_of_its_oxygens_on_Si": 0.42, "share_of_its_oxygens_on_Hf": 0.58}, "Rb": {"effective_coordination_number": 6.18, "oxygen_bond_angstrom": 2.938, "share_of_its_oxygens_on_Si": 0.5, "share_of_its_oxygens_on_Hf": 0.54}}, "Si_O_Si_bridges": 44, "oxygens_on_one_Si": 8, "O_O_bonds": 0}, "structure_from_the_learned_potentials": {"cell_angstrom": [10.5, 10.5, 30.0], "elements": "O O O Si O O O Si Si Si O O O O Si O O O O O O O O O O Si Si O O O Si Si O Si O O Si O O O Si Si Si O Si O O Si O O O O O O O O Si O Si O O Si Si O Si O Si Si O Si O O O Hf O O Hf O O Hf O O O Hf O O Hf Hf Hf O O Hf Hf O O O Hf Hf O O O O O O O Hf O Hf Hf Hf O O O O O O O Hf O O Hf O O Hf O Hf O O O Hf Hf O Hf O O O O O O O O Hf Hf O Bi Rb O Rb O O O Bi Bi O Rb O Bi O O Rb", "tags": "1001110110101101100000101001101011100010000010100111001000101100001101112212211111121222211122112122221221111212122211112211211111112121122221211111111111111111", "positions_angstrom": [[6.502, 8.317, 11.972], [8.244, 7.063, 5.369], [1.873, 1.411, 7.188], [3.342, 1.593, 13.27], [2.892, 5.871, 13.062], [2.159, 6.417, 10.473], [1.326, 9.439, 7.457], [6.318, 5.123, 10.868], [9.941, 2.656, 9.843], [7.905, 9.722, 8.664], [5.902, 0.447, 11.826], [9.821, 8.393, 6.647], [7.07, 5.03, 12.244], [8.017, 2.783, 19.567], [4.308, 3.884, 6.577], [8.373, 10.087, 12.007], [3.121, 3.797, 10.622], [9.495, 9.501, 8.994], [7.973, 9.884, 5.453], [5.726, 4.216, 5.854], [7.394, 2.097, 5.721], [3.8, 10.243, 7.682], [7.617, 1.866, 13.156], [7.485, 3.846, 7.77], [7.287, 5.689, 9.605], [7.238, 3.66, 6.158], [0.405, 1.994, 6.937], [0.896, 2.444, 10.526], [5.646, 3.708, 10.337], [1.698, 5.361, 7.924], [5.079, 7.503, 12.092], [2.68, 9.256, 8.305], [3.222, 0.489, 12.12], [2.726, 9.614, 11.433], [8.939, 1.855, 10.844], [7.784, 0.582, 7.783], [1.443, 4.853, 6.393], [3.001, 4.612, 5.883], [2.276, 2.754, 12.906], [8.394, 4.509, 5.379], [8.338, 4.94, 8.628], [3.43, 1.327, 7.578], [1.965, 6.646, 8.863], [0.536, 7.417, 8.92], [6.887, 9.768, 11.44], [4.382, 4.26, 8.181], [9.394, 4.188, 9.639], [0.031, 8.687, 8.05], [7.431, 8.528, 7.626], [2.532, 9.734, 9.833], [1.247, 9.315, 11.936], [3.855, 8.492, 11.751], [0.649, 3.451, 6.301], [0.347, 5.81, 5.59], [6.889, 9.676, 9.849], [4.195, 2.248, 6.49], [9.213, 5.822, 5.905], [9.158, 5.789, 7.532], [6.117, 1.241, 13.233], [9.852, 1.128, 6.057], [1.766, 8.727, 14.92], [1.819, 3.357, 11.461], [8.248, 0.815, 6.23], [3.086, 7.684, 8.244], [8.273, 8.459, 6.21], [10.147, 2.132, 8.333], [1.677, 6.074, 12.039], [4.263, 3.387, 9.552], [3.798, 1.894, 9.05], [8.891, 1.143, 12.34], [0.906, 4.627, 11.841], [5.129, 6.273, 11.026], [9.12, 1.118, 22.355], [5.196, 9.955, 23.056], [3.609, 0.319, 17.816], [3.922, 2.812, 24.254], [5.395, 6.275, 22.743], [0.301, 2.608, 20.829], [8.207, 9.865, 19.803], [9.293, 9.823, 18.019], [7.936, 5.805, 19.366], [1.602, 6.562, 20.914], [0.435, 10.091, 20.369], [2.816, 7.838, 24.0], [4.55, 5.757, 16.061], [1.028, 4.488, 22.561], [5.289, 2.742, 22.713], [7.75, 1.075, 23.892], [0.358, 6.484, 22.543], [6.03, 4.207, 18.415], [9.018, 1.378, 17.777], [6.941, 4.381, 20.414], [2.576, 4.491, 23.863], [3.376, 9.793, 24.449], [8.667, 4.016, 21.959], [7.157, 6.952, 21.726], [10.457, 2.686, 22.82], [10.135, 2.76, 19.059], [5.995, 8.224, 23.545], [6.844, 6.063, 24.241], [3.782, 4.395, 22.218], [6.31, 4.461, 22.336], [3.598, 6.469, 18.465], [8.71, 9.596, 23.854], [1.121, 8.433, 23.091], [7.855, 7.777, 20.006], [9.384, 7.996, 21.769], [6.978, 0.994, 20.337], [5.452, 6.047, 17.791], [7.971, 7.697, 23.415], [5.731, 2.676, 20.655], [9.118, 2.745, 24.373], [0.476, 6.912, 12.726], [1.445, 2.821, 24.426], [1.546, 6.246, 24.304], [1.1, 0.829, 22.885], [3.136, 1.094, 14.793], [3.372, 7.077, 20.343], [10.394, 4.592, 18.425], [7.177, 6.637, 16.704], [10.207, 9.925, 22.292], [3.849, 7.865, 22.342], [5.36, 9.277, 16.667], [7.177, 2.684, 17.52], [6.133, 0.132, 24.631], [4.655, 0.655, 16.049], [5.671, 9.89, 20.734], [6.212, 0.834, 18.512], [8.388, 9.488, 16.368], [1.821, 10.433, 18.991], [9.058, 5.819, 17.53], [3.259, 9.008, 19.635], [7.882, 4.389, 23.739], [10.321, 6.601, 16.162], [6.413, 1.014, 22.327], [5.102, 5.953, 20.61], [8.327, 4.046, 16.716], [6.643, 2.828, 24.222], [9.274, 6.121, 23.751], [3.799, 1.016, 22.378], [4.001, 6.103, 24.262], [5.058, 9.608, 18.795], [2.675, 1.211, 24.024], [5.737, 2.254, 16.24], [1.626, 7.552, 16.602], [9.025, 7.248, 10.964], [9.23, 7.787, 18.524], [3.002, 3.628, 19.743], [10.168, 1.054, 13.243], [6.113, 7.87, 18.881], [0.791, 9.471, 17.586], [4.641, 5.125, 14.06], [0.173, 8.879, 13.61], [1.246, 1.725, 18.415], [0.559, 1.897, 15.626], [5.899, 0.179, 14.437], [6.872, 8.373, 15.432], [5.184, 7.086, 13.656], [4.85, 2.272, 13.236], [9.139, 4.515, 13.803]]}, "structure_after_r2SCAN": {"cell_angstrom": [10.5, 10.5, 30.0], "elements": "O O O Si O O O Si Si Si O O O O Si O O O O O O O O O O Si Si O O O Si Si O Si O O Si O O O Si Si Si O Si O O Si O O O O O O O O Si O Si O O Si Si O Si O Si Si O Si O O O Hf O O Hf O O Hf O O O Hf O O Hf Hf Hf O O Hf Hf O O O Hf Hf O O O O O O O Hf O Hf Hf Hf O O O O O O O Hf O O Hf O O Hf O Hf O O O Hf Hf O Hf O O O O O O O O Hf Hf O Bi Rb O Rb O O O Bi Bi O Rb O Bi O O Rb", "tags": "1001110110101101100000101001101011100010000010100111001000101100001101112212211111121222211122112122221221111212122211112211211111112121122221211111111111111111", "positions_angstrom": [[6.56, 8.321, 11.977], [8.244, 7.063, 5.369], [1.873, 1.411, 7.188], [3.406, 1.678, 13.193], [2.909, 5.911, 13.056], [2.174, 6.447, 10.473], [1.326, 9.439, 7.457], [6.345, 5.122, 10.855], [9.956, 2.674, 9.832], [7.905, 9.722, 8.664], [5.959, 0.461, 11.865], [9.821, 8.393, 6.647], [7.168, 5.031, 12.186], [7.888, 3.107, 19.512], [4.308, 3.884, 6.577], [8.417, 10.113, 12.024], [3.124, 3.848, 10.579], [9.495, 9.501, 8.994], [7.973, 9.884, 5.453], [5.726, 4.216, 5.854], [7.394, 2.097, 5.721], [3.8, 10.243, 7.682], [7.684, 1.941, 13.116], [7.485, 3.846, 7.77], [7.28, 5.708, 9.573], [7.238, 3.66, 6.158], [0.405, 1.994, 6.937], [0.911, 2.492, 10.507], [5.663, 3.707, 10.327], [1.698, 5.361, 7.924], [5.131, 7.51, 12.09], [2.68, 9.256, 8.305], [3.302, 0.551, 12.062], [2.796, 9.65, 11.431], [8.964, 1.851, 10.813], [7.784, 0.582, 7.783], [1.443, 4.853, 6.393], [3.001, 4.612, 5.883], [2.304, 2.806, 12.857], [8.394, 4.509, 5.379], [8.338, 4.94, 8.628], [3.43, 1.327, 7.578], [1.965, 6.646, 8.863], [0.536, 7.417, 8.92], [6.934, 9.781, 11.462], [4.382, 4.26, 8.181], [9.4, 4.201, 9.632], [0.031, 8.687, 8.05], [7.431, 8.528, 7.626], [2.539, 9.731, 9.835], [1.352, 9.345, 12.008], [3.941, 8.537, 11.731], [0.649, 3.451, 6.301], [0.347, 5.81, 5.59], [6.914, 9.696, 9.869], [4.195, 2.248, 6.49], [9.213, 5.822, 5.905], [9.158, 5.789, 7.532], [6.171, 1.358, 13.206], [9.852, 1.128, 6.057], [1.775, 8.838, 14.95], [1.83, 3.416, 11.431], [8.248, 0.815, 6.23], [3.086, 7.684, 8.244], [8.273, 8.459, 6.21], [10.147, 2.132, 8.333], [1.69, 6.116, 12.043], [4.276, 3.388, 9.549], [3.798, 1.894, 9.05], [8.938, 1.174, 12.318], [0.912, 4.676, 11.829], [5.165, 6.273, 11.039], [8.908, 1.5, 22.262], [4.985, 10.337, 22.963], [3.48, 0.657, 17.741], [3.711, 3.194, 24.161], [5.184, 6.658, 22.65], [0.119, 2.982, 20.739], [8.04, 10.222, 19.754], [9.173, 10.18, 17.997], [7.799, 6.159, 19.321], [1.371, 6.957, 20.805], [0.228, 10.482, 20.248], [2.604, 8.22, 23.907], [4.412, 5.952, 16.125], [0.816, 4.87, 22.468], [5.078, 3.124, 22.62], [7.538, 1.458, 23.798], [0.147, 6.867, 22.45], [5.923, 4.547, 18.373], [8.89, 1.726, 17.709], [6.836, 4.713, 20.361], [2.364, 4.873, 23.77], [3.165, 10.175, 24.356], [8.472, 4.39, 21.868], [6.954, 7.314, 21.639], [10.246, 3.068, 22.727], [10.014, 3.121, 18.957], [5.784, 8.606, 23.452], [6.633, 6.445, 24.148], [3.57, 4.778, 22.125], [6.099, 4.843, 22.243], [3.433, 6.966, 18.365], [8.498, 9.979, 23.761], [0.91, 8.815, 22.998], [7.737, 8.127, 19.951], [9.18, 8.378, 21.683], [6.817, 1.355, 20.266], [5.319, 6.406, 17.835], [7.759, 8.079, 23.322], [5.58, 3.041, 20.567], [8.907, 3.127, 24.28], [0.498, 6.962, 12.733], [1.233, 3.203, 24.332], [1.335, 6.629, 24.211], [0.888, 1.212, 22.792], [3.192, 1.229, 14.729], [3.156, 7.456, 20.277], [10.274, 4.974, 18.364], [7.016, 6.95, 16.719], [9.996, 10.308, 22.199], [3.638, 8.248, 22.249], [5.253, 9.546, 16.653], [7.063, 3.043, 17.458], [5.922, 0.514, 24.538], [4.651, 0.949, 16.064], [5.494, 10.259, 20.677], [6.058, 1.164, 18.422], [8.271, 9.805, 16.351], [1.687, 10.816, 18.928], [8.916, 6.167, 17.479], [3.085, 9.4, 19.61], [7.67, 4.771, 23.646], [10.124, 6.959, 16.073], [6.201, 1.396, 22.234], [4.88, 6.331, 20.484], [8.215, 4.388, 16.653], [6.432, 3.21, 24.128], [9.063, 6.504, 23.658], [3.588, 1.398, 22.284], [3.789, 6.486, 24.169], [4.898, 9.934, 18.76], [2.464, 1.594, 23.931], [5.662, 2.622, 16.136], [1.436, 7.832, 16.709], [9.041, 7.202, 10.981], [9.13, 8.136, 18.478], [2.904, 3.999, 19.611], [10.225, 1.084, 13.204], [5.993, 8.234, 18.866], [0.664, 9.88, 17.502], [4.586, 5.216, 14.195], [0.193, 8.924, 13.621], [1.158, 2.121, 18.348], [0.624, 1.917, 15.567], [5.945, 0.407, 14.493], [6.786, 8.676, 15.416], [5.223, 7.113, 13.658], [4.902, 2.381, 13.124], [9.157, 4.628, 13.843]]}, "run_times": ["melt and quench of 2 cells with the learned potential PET-MAD, 64 runs (160 atoms): 1,852 to 6,949 s each on 4 vCPUs (AMD EPYC, Intel Xeon).", "r²SCAN relaxation, 125 runs (160 atoms): 99 to 931 s each on 16 vCPUs (AMD EPYC, Intel Xeon).", "HSE06 single point, 3 runs (160 atoms): 389 to 431 s each on 16 vCPUs (AMD EPYC)."]}